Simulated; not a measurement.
{"formula": "CoCuSb2", "space_group": "P-3m1", "property": "relaxed structure and formation energy", "method": {"name": "r²SCAN", "program": "dft", "known_error": "On magnetic metals in our tests, it missed measured formation enthalpies by 0.08 eV per atom and volumes by 2% on average. Its competing phases and elements may have used any of our builds. Put on one zero, their energies agreed within 0.13 meV per atom in nine of ten, but about one magnetic run in fifty ended in another state."}, "notes": ["A learned potential took the relaxation's first steps, and DFT finished it. No distortion of lower symmetry was looked for, except any that an order of spins or orbitals brings, so the crystal may be unstable against one.", "The values with spin–orbit coupling rest on a further run, with no atom moved and the spins started along c. All the others leave it out.", "The hull is built from a list of measured and predicted phases of these elements, in the same method. Most of those were relaxed by a learned potential and then loosely by DFT, which in a few left the potential's cell as it was.", "In our tests the cohesive energies of 22 transition metals missed by 0.4 eV per atom on average, and a compound carries its elements' errors in proportion.", "The states at the Fermi level are averaged over about 0.1 eV.", "Our list of phases has no other structure of this formula, so none was compared.", "r²SCAN puts the magnetic metals Cr, Fe and Co too low in energy beside many of their compounds, so one that has been made can seem unstable, most of all where that element is among its competing phases. In our tests, the formation energies of CoSb, Co₂P, Zr₂Co, HfCo₂, FeGe, FeSi and Cr₃Si lay about 0.1 to 0.2 eV per atom above measured ones, but those of Pt's alloys with Cr or Fe (CrPt₃, FePt, FePt₃ and Fe₃Pt) lay about as far below."], "caution": "Some of these results are doubtful; see the notes after them.", "structure": {"cell": {"a": 4.003, "c": 5.143}, "sites": [["Co", "1a", 0, 0, 0], ["Cu", "1b", 0, 0, 0.5], ["Sb", "2d", "1/3", "2/3", 0.2203]], "relaxed_in": "r²SCAN", "before_relaxation": {"source": "a calculated one, made by putting other elements into a structure from the Materials Project or the Crystallography Open Database and relaxing it with the learned potential PET-OMat", "space_group": "P-3m1", "cell": {"a": 4.033, "c": 5.166}, "sites": [["Co", "1a", 0, 0, 0], ["Cu", "1b", 0, 0, 0.5], ["Sb", "2d", "1/3", "2/3", 0.22]]}}, "values": {"formation_energy_eV_per_atom": -0.004, "energy_above_hull_meV_per_atom": 91, "cohesive_energy_eV_per_atom": 3.43, "band_gap_eV": 0.0, "states_at_fermi_level_per_eV_per_atom": 0.65, "unenhanced_sommerfeld_coefficient_mJ_per_K2_per_mol_of_atoms": 1.52, "density_g_per_cm3": 8.52, "volume_Å3_per_atom": 17.84, "magnetic_order": "ferromagnetic", "kind_of_order_is_decided_in_this_method": false, "formation_energy_with_spin_orbit_eV_per_atom": -0.001, "band_gap_with_spin_orbit_eV": 0.0, "states_at_fermi_level_with_spin_orbit_per_eV_per_atom": 0.64, "dimensions_of_bonding": 3, "is_polar": false, "nearest_neighbours_Å": {"Co–Cu": 2.57, "Co–Sb": 2.57}, "neighbours": {"Co": "2 Cu at 2.57 Å and 6 Sb at 2.57 Å", "Cu": "2 Co at 2.57 Å and 6 Sb at 2.72 Å", "Sb": "3 Co at 2.57 Å and 3 Cu at 2.72 Å"}, "shortest_distances_of_other_pairs_Å": {"Sb–Sb": 3.24}, "lowest_mixture_of_other_formulas": [{"formula": "CoSb3", "space_group": "Im-3", "share_of_atoms": 0.667, "formation_energy_eV_per_atom": -0.142, "structure_is_from": "the Materials Project"}, {"formula": "Cu", "share_of_atoms": 0.25}, {"formula": "Co", "share_of_atoms": 0.083}], "energy_above_that_mixture_meV_per_atom": 91}, "notes_on_the_results": {"notes": ["The formation energy is relative to ferromagnetic fcc Co (lower in r²SCAN than its usual form), fcc Cu and rhombohedral Sb.", "The relaxed crystal is itself among the listed phases, one built by analogy.", "The magnetic order is undecided, since the lowest states are too close to rank with confidence. DFT often gives a metal weak moments that the real one lacks, so this one's may not be real."]}, "run_times": {"relaxation_and_ground_state": ["The learned potential PET-OMat, first guess at the structure, which DFT may not use (4 atoms): 8 s on 4 vCPUs (AMD EPYC).", "r²SCAN single point, 6 runs: from 5 s (4 atoms, 144 k-points, spin-polarised) to 34 s (8 atoms, 243 k-points, spin-polarised, light settings) on 4 vCPUs (Intel Xeon), summing to 85 s.", "r²SCAN single point, 2 runs (8 atoms, 288 k-points, spin-polarised, light settings): 9 to 13 s each on 16 vCPUs (AMD EPYC).", "r²SCAN relaxation, 2 runs (4 atoms, 486 k-points, spin-polarised, 5 steps): 16 to 21 s each on 4 vCPUs (Intel Xeon).", "r²SCAN relaxation, 2 runs (4 atoms, 3,757 k-points, 5 steps): 7 s and 18 s (spin-polarised) on 16 vCPUs (AMD EPYC).", "r²SCAN single point with band energies (4 atoms, 3,757 k-points, bands at 359 k-points, spin-polarised): 30 s on 16 vCPUs (Intel Xeon).", "r²SCAN single point with density of states (4 atoms, 2,156 k-points, spin-polarised): 15 s on 16 vCPUs (Intel Xeon).", "r²SCAN+SOC single point with density of states (4 atoms, 2,156 k-points): 86 s on 16 vCPUs (Intel Xeon).", "Together these used 56 vCPU-minutes."]}}